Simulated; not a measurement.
{"what": "The passage of one Mg atom through monolayer 1H-WSe₂ with two Se vacancies, one in each face and as close as they can be.", "series": ["Metals through monolayer 1H-WSe₂ with two Se vacancies, one in each face and as close as they can be (the metal changes)", "Mg through openings in monolayer 1H-WSe₂ (the opening changes)", "Mg through sheets with two chalcogen vacancies, one in each face and as close as they can be (the sheet changes)"], "method": "Plane-wave PAW DFT in our DFT code, with a smooth cutoff about 450 eV, Gaussian smearing of 0.01 eV, a dipole correction and a search for lower electronic states at each minimum and top. Structures, and every value that names no other method, are from r²SCAN+rVV10 on Γ alone, at its own lattice constant. The values of HSE06+rVV10, rev-vdW-DF2, RPBE are single points at those structures, and not their own minima or saddles. HSE06's rVV10 has our DFT code's own fitted damping. RPBE has no dispersion. Each value under energies includes the change that r²SCAN+rVV10 gave on a Γ-centred 3×3 k-mesh. The periodic cell is neutral, with one guest, and the sheet free-standing, with no substrate, metal film or field. Energies are static, with no zero-point or thermal terms, and with collinear spin and no spin–orbit coupling.", "search": "The learned potential PET-MAD-S 1.6 proposed the structures: it dropped the atom on up to ten spots of each face (or of one, where they're alike) and put it at 16 random places in the sheet, all within 2.5 Å of the defect's middle, and relaxed 9 ways through, of which 2 had their minima relaxed in DFT. The minima and tops given here were then relaxed in r²SCAN+rVV10, with every atom free and the cell fixed, the tops by a climbing elastic band. The atom was also dropped into the widest channel in r²SCAN+rVV10 itself. The path is the lowest over all those hops, which may be joined through copies by symmetry. Hops that looked far lower than the highest weren't climbed. No path was tried on which the atom stays behind in place of one of the sheet's, so a lower route may exist.", "lab_check": "The barriers are unchecked, as we found no measured one for a metal's passage through a known opening. Against related measurements, mostly on supported sheets or bulk crystals, r²SCAN+rVV10 missed two of our marks. Taking a top under the free atom's energy plus 0.3 eV as passable, it gave 4 of 5 reported outcomes (3 of them inferred with DFT's help), but not the only one that was blocked, Au at bilayer silica. For K on graphene it gave a binding 46% (0.46 eV) stronger, and a height just over 7% lower, than those on graphite, against marks of 25% and 7%. It met our marks on 6 bond lengths in graphene's holes (1.2% off on average; 4 are EXAFS fits of N-doped carbon powders) and on adatoms' sites and magnetism (5 of 6 right, but not Co's site).", "known_errors": "The search can miss a lower path or minimum. A second one, with other random starts and twice the effort, moved 5 of 58 random cases' barriers by over 0.1 eV: one down by 0.4 eV (53%), and four up by 8 to 14%. Another learned potential led DFT to a barrier over 0.1 eV lower in 2 of 27 (by 4 to 5%), and to such a deeper minimum in 1 of 28 (by 7% of its binding). Cells about twice as large moved 10 barriers by 0.05 eV on average (1.5% of their mean, but 45% of the smallest), and their binding energies by up to 7%, though the cases that depend most on the k-mesh weren't among them. In 4 cases VASP, on the same structures, differed by up to 0.02 eV in the barrier (at most 8%) and up to 0.13 eV in the binding energy (29% of that one).", "definitions": "A minimum counts if the guest has pulled none of the sheet's atoms from its place and lies within 3.3 Å of the defect's axis, or else only where no other was found. A landing is the lowest such one that an atom dropped from that side relaxed into, which can lie within the sheet, or at which the proposed paths stopped at over 2.2 Å from the middle on that side, if the way from there has the same top. A barrier is the path's top over that landing, so it leaves out the energy to get away again afterwards. The binding energy is the free atom's and the empty sheet's, less that of the deepest minimum that counts, which needn't lie on the path. A height is over the sheet's middle plane, as that lies about the atom. The solid metal is hcp Mg.", "empty_sheet": {"cell": "W27Se52", "unstrained_lattice_constant_A": 3.299, "faces_are_alike": true, "widest_straight_channel_radius_to_the_nuclei_A": 1.79, "cell_moment_muB": {"r²SCAN+rVV10": 0.0, "HSE06+rVV10": 0.0, "rev-vdW-DF2": 0.0, "RPBE": 0.0}, "highest_filled_and_lowest_empty_level_from_the_upper_vacuum_eV": {"r²SCAN+rVV10": [-5.39, -4.09], "HSE06+rVV10": [-5.62, -3.93]}, "about": "This is the lowest form that was found from starts near the plain cut. One whose atoms have hopped to other sites could be lower.", "largest_move_as_the_opening_relaxed_A": 0.29}, "free_atom_moment_muB": {"r²SCAN+rVV10": 0.0, "HSE06+rVV10": 0.0, "rev-vdW-DF2": 0.0, "RPBE": 0.0}, "energies": {"barrier_from_above_eV": {"r²SCAN+rVV10": 2.63, "HSE06+rVV10": 2.46, "rev-vdW-DF2": 2.67, "RPBE": 2.83}, "binding_energy_eV": {"r²SCAN+rVV10": 1.07, "HSE06+rVV10": 1.16, "rev-vdW-DF2": 0.66, "RPBE": 0.29}, "top_over_the_free_atom_eV": {"r²SCAN+rVV10": 1.56, "HSE06+rVV10": 1.29, "rev-vdW-DF2": 2.01, "RPBE": 2.54}, "deepest_minimum_over_the_solid_metal_eV": {"r²SCAN+rVV10": 0.75}, "top_over_the_solid_metal_eV": {"r²SCAN+rVV10": 3.38}, "deepest_minimum_over_an_adatom_on_the_perfect_sheet_eV": {"r²SCAN+rVV10": -0.8, "HSE06+rVV10": -0.86, "rev-vdW-DF2": -0.4, "RPBE": -0.34}, "top_over_an_adatom_on_the_perfect_sheet_eV": {"r²SCAN+rVV10": 1.83, "HSE06+rVV10": 1.59, "rev-vdW-DF2": 2.26, "RPBE": 2.49}}, "agreement": {"barrier_from_above": "The 4 functionals span 0.37 eV (14% of r²SCAN+rVV10's value), and agree on the sign.", "binding_energy": "The 4 functionals span 0.87 eV (81% of r²SCAN+rVV10's value), and agree on the sign.", "top_over_the_free_atom": "The 4 functionals span 1.25 eV (80% of r²SCAN+rVV10's value), and agree on the sign."}, "rates": {"about": "log₁₀ of the passages a second of an atom at the upper landing, by Arrhenius's law with an assumed, and not calculated, attempt frequency of 10¹³ per second. It leaves out getting away on the far side, and the atom's leaving by easier ways.", "at_100_C": {"r²SCAN+rVV10": -22.5, "HSE06+rVV10": -20.2, "rev-vdW-DF2": -23.1, "RPBE": -25.2, "spread_in_decades": 5.0}, "at_400_C": {"r²SCAN+rVV10": -6.7, "HSE06+rVV10": -5.4, "rev-vdW-DF2": -7.0, "RPBE": -8.2, "spread_in_decades": 2.8}}, "landing_from_above": {"height_A": 2.18, "nearest_neighbours_A": {"W": [2.76, 2.77, 2.87]}, "guest_hirshfeld_moment_muB": 0.0, "guest_bader_charge_e": 1.54, "largest_move_of_a_sheet_atom_A": 0.23, "cell_moment_muB": {"r²SCAN+rVV10": 0.0, "HSE06+rVV10": 0.0, "rev-vdW-DF2": 0.0, "RPBE": 0.0}, "highest_filled_and_lowest_empty_level_from_the_upper_vacuum_eV": {"r²SCAN+rVV10": [-4.46, -3.72], "HSE06+rVV10": [-4.71, -3.7]}}, "top_of_the_path": {"height_A": 0.0, "nearest_neighbours_A": {"W": [2.54, 2.57, 2.71, 3.05], "Se": [2.77, 2.77]}, "guest_hirshfeld_moment_muB": 0.0, "guest_bader_charge_e": 1.48, "sheet_bonds_opened": ["W–W from 2.80 to 5.07 Å", "W–W from 2.80 to 4.78 Å"], "sheet_bonds_made": ["Se–W from 4.40 to 2.65 Å", "Se–W from 4.40 to 2.65 Å"], "largest_move_of_a_sheet_atom_A": 1.88, "cell_moment_muB": {"r²SCAN+rVV10": 0.0, "HSE06+rVV10": 0.0, "rev-vdW-DF2": 0.0, "RPBE": 0.0}, "highest_filled_and_lowest_empty_level_from_the_upper_vacuum_eV": {"r²SCAN+rVV10": [-5.0, -4.27], "HSE06+rVV10": [-5.24, -4.19]}, "energy_of_bending_the_sheet_alone_eV": 4.36}, "path": {"about": "From above to below, in r²SCAN+rVV10, without the finer mesh. Energies count from the landing from above, and the images' include the smearing's entropy.", "steps": [{"minimum_eV": 0.0, "height_A": 2.18, "nearest_neighbours_A": {"W": [2.76, 2.77, 2.87]}}, {"hop": "climbed", "top_eV": 2.58, "images_height_A": [2.18, 1.94, 1.62, 1.09, 0.0, -0.91, -1.62, -1.94, -2.18], "images_eV": [0.0, 0.66, 2.3, 2.26, 2.58, 2.34, 2.31, 0.68, 0.0], "images_cell_moment_muB": [0, 0, 0, 0, 0, 0, 0, 0, 0]}, {"minimum_eV": 0.0, "height_A": -2.18, "nearest_neighbours_A": {"W": [2.76, 2.77, 2.87]}}], "crosses_this_far_from_the_axis_A": 1.1, "higher_paths_tops_eV": [3.79]}, "structures": {"about": "Cartesian positions in Å, from r²SCAN+rVV10, of the guest and of 24 of the sheet's atoms about its way.", "cell": [[14.846, 8.572, 0.0], [-14.846, 8.572, 0.0], [0.0, 0.0, 17.0]], "empty": ["W 3.25 -1.87 0.00", "W 1.40 0.81 0.00", "Se 3.16 0.02 1.65", "Se 3.16 0.02 -1.65", "W 4.89 0.95 0.00", "W -1.40 0.81 0.00", "W -3.27 3.76 0.00", "Se -1.59 2.73 1.65", "Se -1.59 2.73 -1.65", "W 0.00 3.75 0.00", "Se 1.59 2.73 1.65", "Se 1.59 2.73 -1.65", "W 3.27 3.76 0.00", "Se 4.93 2.85 1.66", "Se 4.93 2.85 -1.66", "W -3.25 -1.87 0.00", "Se -1.56 -2.74 1.65", "Se -1.56 -2.74 -1.65", "W 0.00 -1.62 0.00", "Se 1.56 -2.74 1.65", "Se 1.56 -2.74 -1.65", "W -4.89 0.95 0.00", "Se -3.16 0.02 1.65", "Se -3.16 0.02 -1.65"], "landing_from_above": ["Mg 0.03 0.39 2.18", "W 3.32 -1.85 0.00", "W 1.61 0.75 -0.04", "Se 3.29 0.01 1.67", "Se 3.30 -0.01 -1.70", "W 4.95 0.95 -0.02", "W -1.61 0.71 -0.02", "W -3.28 3.74 0.00", "Se -1.60 2.70 1.66", "Se -1.60 2.71 -1.64", "W 0.01 3.73 0.00", "Se 1.63 2.71 1.65", "Se 1.62 2.74 -1.65", "W 3.29 3.76 -0.01", "Se 4.96 2.85 1.65", "Se 4.95 2.86 -1.68", "W -3.32 -1.87 0.00", "Se -1.62 -2.72 1.68", "Se -1.59 -2.71 -1.63", "W -0.06 -1.53 0.05", "Se 1.59 -2.69 1.66", "Se 1.57 -2.69 -1.62", "W -4.95 0.94 -0.01", "Se -3.30 -0.01 1.68", "Se -3.29 -0.02 -1.70"], "top_of_the_path": ["Mg 0.67 0.82 0.00", "W 3.30 -1.82 0.00", "W 3.12 1.59 0.00", "Se 3.61 -0.08 1.77", "Se 3.61 -0.08 -1.77", "W 5.41 0.64 0.00", "W -1.87 0.68 0.00", "W -3.30 3.71 0.00", "Se -1.69 2.66 1.65", "Se -1.69 2.66 -1.65", "W -0.12 3.77 0.00", "Se 1.60 2.84 1.65", "Se 1.60 2.84 -1.65", "W 3.19 4.13 0.00", "Se 4.87 2.79 1.59", "Se 4.87 2.79 -1.59", "W -3.43 -1.93 0.00", "Se -1.76 -2.78 1.70", "Se -1.76 -2.78 -1.70", "W -0.36 -1.69 0.00", "Se 1.46 -2.58 1.62", "Se 1.46 -2.58 -1.62", "W -5.04 0.87 0.00", "Se -3.43 -0.09 1.73", "Se -3.43 -0.09 -1.73"]}, "run_times": ["relaxation with r²SCAN+rVV10 in our DFT code (3 atoms): 8 s on 8 vCPUs (AMD EPYC).", "starting structures, relaxed by the learned potential PET-MAD-S 1.6 (79 atoms): 44 s on 4 vCPUs (AMD EPYC).", "r²SCAN+rVV10 relaxations in our DFT code, with searches for lower electronic states, 18 runs (79 to 80 atoms): 139 to 1,454 s each on 16 vCPUs (AMD EPYC).", "a search for resting places and paths, by the learned potential PET-MAD-S 1.6 (80 atoms): 873 s on 8 vCPUs (AMD EPYC).", "r²SCAN+rVV10 climbing elastic band in our DFT code, with a search for lower electronic states at its top, 3 runs (80 atoms): 985 to 1,381 s each on 16 vCPUs (AMD EPYC).", "single points in our DFT code, with searches for lower electronic states, by r²SCAN+rVV10, rev-vdW-DF2, RPBE, 4 runs (1 to 80 atoms): 26 to 1,571 s each on 16 vCPUs (AMD EPYC).", "HSE06+rVV10 single point in our DFT code, started from r²SCAN+rVV10's, with searches for lower electronic states, 3 runs (79 to 80 atoms): 44 to 90 s each on one H200.", "single points in our DFT code, with searches for lower electronic states, by r²SCAN+rVV10 (79 atoms): 393 s on 16 vCPUs (AMD EPYC).", "HSE06+rVV10 single point in our DFT code, started from r²SCAN+rVV10's, with searches for lower electronic states (1 atoms): 22 s on one H100.", "r²SCAN+rVV10 relaxation of the solid metal in our DFT code (2 atoms): 8 s on 8 vCPUs (AMD EPYC)."]}